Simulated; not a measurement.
{"formula": "La2GaTe", "space_group": "Cmcm", "property": "relaxed structure and formation energy", "method": {"name": "r²SCAN+rVV10", "program": "dft", "known_error": "On compounds with a large volume per atom in our tests, it missed measured formation enthalpies by 0.06 eV per atom and volumes by 1.7% on average. Its competing phases and elements may have used any of our builds. Put on one zero, their energies agreed within 0.13 meV per atom in nine of ten, but about one magnetic run in fifty ended in another state."}, "notes": ["A learned potential took the relaxation's first steps, and DFT finished it. No distortion of lower symmetry was looked for, except any that an order of spins or orbitals brings, so the crystal may be unstable against one.", "The values with spin–orbit coupling rest on a further run, with no atom moved and the spins started along c. All the others leave it out.", "The hull is built from a list of measured and predicted phases of these elements, in the same method. Most of those were relaxed by a learned potential and then loosely by DFT, which in a few left the potential's cell as it was.", "The states at the Fermi level are averaged over about 0.1 eV.", "A label such as La1 counts that element's sites, in the structure's order.", "The formation energy is relative to double hcp La, α-Ga and trigonal Te.", "Our list of phases has no other structure of this formula, so none was compared."], "caution": "Some of these results are doubtful; see the notes after them.", "values": {"formation_energy_eV_per_atom": -1.253, "energy_above_hull_meV_per_atom": 36, "cohesive_energy_eV_per_atom": 4.75, "band_gap_eV": 0.0, "states_at_fermi_level_per_eV_per_atom": 0.34, "unenhanced_sommerfeld_coefficient_mJ_per_K2_per_mol_of_atoms": 0.8, "density_g_per_cm3": 6.35, "volume_Å3_per_atom": 31.07, "magnetic_order": "antiferromagnetic", "kind_of_order_is_decided_in_this_method": true, "net_moment_μB_per_formula_unit": 0.0, "formation_energy_with_spin_orbit_eV_per_atom": -1.252, "band_gap_with_spin_orbit_eV": 0.0, "states_at_fermi_level_with_spin_orbit_per_eV_per_atom": 0.34, "dimensions_of_bonding": 3, "is_polar": false, "nearest_neighbours_Å": {"Ga–Ga": 2.78, "La–Te": 3.23}, "neighbours": {"La1": "1 Te at 3.23 Å, 6 Ga (4 at 3.26 and 2 at 3.29 Å) and 2 La at 3.73 Å", "La2": "5 Te (4 at 3.23 and 1 at 3.29 Å) and 1 Ga at 3.36 Å", "Ga": "2 Ga at 2.78 Å (105° apart) and 7 La (4 at 3.26, 2 at 3.29 and 1 at 3.36 Å)", "Te": "6 La (5 at 3.23 and 1 at 3.29 Å) [TeLa₆ octahedron, angles 81 to 99°]"}, "lowest_mixture_of_other_formulas": [{"formula": "La6GaTe5", "space_group": "C2/m", "share_of_atoms": 0.474, "formation_energy_eV_per_atom": -1.68, "structure_is_from": "Alexandria"}, {"formula": "La3Ga2", "space_group": "C2/c", "share_of_atoms": 0.263, "formation_energy_eV_per_atom": -0.59, "structure_is_by_analogy": true}, {"formula": "La2Ga2Te", "space_group": "R-3m", "share_of_atoms": 0.263, "formation_energy_eV_per_atom": -1.283, "structure_is_by_analogy": true}], "energy_above_that_mixture_meV_per_atom": 36}, "structure": {"cell": {"a": 4.613, "b": 24.48, "c": 4.402}, "sites": [["La", "4c", 0, 0.0615, 0.25], ["La", "4c", 0, 0.3281, 0.25], ["Ga", "4c", 0, 0.4654, 0.25], ["Te", "4c", 0, 0.1935, 0.25]], "relaxed_in": "r²SCAN+rVV10", "before_relaxation": {"source": "a calculated one from the Alexandria database", "space_group": "Cmcm", "cell": {"a": 4.645, "b": 24.517, "c": 4.423}, "sites": [["La", "4c", 0, 0.061, 0.25], ["La", "4c", 0, 0.325, 0.25], ["Ga", "4c", 0, 0.4645, 0.25], ["Te", "4c", 0, 0.1921, 0.25]]}}, "notes_on_the_results": {"notes": ["Through its 1 Te, La1 shares corners with 5 La (La–Te–La 81 to 180°). Through its 5 Te, La2 shares edges with 8 La, and corners with 9 La (La–Te–La 81 to 180°). That count leaves out Ga.", "The relaxed crystal is itself among the listed phases, one from Alexandria.", "Only some starts reach its moments, and DFT often gives such a metal moments that the real one lacks, so this one's may not be real."]}, "run_times": {"relaxation_and_ground_state": ["The learned potential PET-MAD, first guess at the structure, which DFT may not use (8 atoms): 15 s on 4 vCPUs (Intel Xeon).", "r²SCAN+rVV10 single point, 7 runs (8 atoms): from 7 s (128 k-points, light settings) to 73 s (336 k-points, spin-polarised) on 4 vCPUs, summing to 4.0 min.", "r²SCAN+rVV10 single point, 6 runs (spin-polarised): from 8 s (8 atoms, 128 k-points, light settings) to 39 s (16 atoms, 168 k-points) on 16 vCPUs (AMD EPYC), summing to 2.3 min.", "r²SCAN+rVV10 relaxation (8 atoms, 144 k-points, spin-polarised, 7 steps): 40 s on 16 vCPUs (AMD EPYC).", "r²SCAN+rVV10 relaxation (16 atoms, 84 k-points, spin-polarised, 5 steps): 2.0 min on 4 vCPUs (Intel Xeon 6975P-C).", "r²SCAN+rVV10 single point with band energies (16 atoms, 168 k-points, bands at 114 k-points, spin-polarised): 93 s on 16 vCPUs (AMD EPYC).", "r²SCAN+rVV10 single point with density of states (16 atoms, 50 k-points, 400-point k-mesh for the density of states, spin-polarised): 46 s on 16 vCPUs (AMD EPYC).", "r²SCAN+rVV10+SOC single point with density of states (16 atoms, 50 k-points, 400-point k-mesh for the density of states): 14 min on 16 vCPUs (AMD EPYC).", "Together these used 5.7 vCPU-hours."]}}